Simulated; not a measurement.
{"formula": "Rh2TiIn", "space_group": "I4/mmm", "property": "relaxed structure and formation energy", "method": {"name": "r²SCAN", "program": "dft", "known_error": "On alloys and other crystals with few anions or none in our tests, it missed measured formation enthalpies by 0.05 eV per atom and volumes by 1.5% on average. Its competing phases and elements may have used one too. Put on one zero, their energies agreed within 0.13 meV per atom in nine of ten, but about one magnetic run in fifty ended in another state."}, "notes": ["A learned potential took the relaxation's first steps, and DFT finished it. No distortion of lower symmetry was looked for, except any that an order of spins or orbitals brings, so the crystal may be unstable against one.", "The hull is built from a list of measured and predicted phases of these elements, in the same method. Most of those were relaxed by a learned potential and then loosely by DFT, which in a few left the potential's cell as it was.", "In our tests the cohesive energies of 22 transition metals missed by 0.4 eV per atom on average, and a compound carries its elements' errors in proportion.", "The states at the Fermi level are averaged over about 0.1 eV.", "The formation energy is relative to fcc Rh, ω-Ti (lower in r²SCAN than its usual form) and tetragonal In."], "structure": {"cell": {"a": 4.232, "c": 6.911}, "sites": [["Rh", "4d", 0, 0.5, 0.25], ["Ti", "2a", 0, 0, 0], ["In", "2b", 0, 0, 0.5]], "relaxed_in": "r²SCAN", "before_relaxation": {"source": "a calculated one from the Open Quantum Materials Database", "space_group": "I4/mmm", "cell": {"a": 4.26, "c": 6.954}, "sites": [["Rh", "4d", 0, 0.5, 0.25], ["Ti", "2a", 0, 0, 0], ["In", "2b", 0, 0, 0.5]]}}, "values": {"formation_energy_eV_per_atom": -0.773, "energy_above_hull_meV_per_atom": 0, "cohesive_energy_eV_per_atom": 5.26, "band_gap_eV": 0.0, "states_at_fermi_level_per_eV_per_atom": 0.31, "unenhanced_sommerfeld_coefficient_mJ_per_K2_per_mol_of_atoms": 0.74, "density_g_per_cm3": 9.89, "volume_Å3_per_atom": 15.47, "magnetic_order": "none", "dimensions_of_bonding": 3, "is_polar": false, "nearest_neighbours_Å": {"Rh–In": 2.73, "Rh–Ti": 2.73}, "neighbours": {"Rh": "4 Ti at 2.73 Å, 4 In at 2.73 Å and 4 Rh at 2.99 Å [cuboctahedron]", "Ti": "8 Rh at 2.73 Å and 4 In at 2.99 Å [cuboctahedron]", "In": "8 Rh at 2.73 Å and 4 Ti at 2.99 Å [cuboctahedron]"}, "lowest_mixture_of_other_formulas": [{"formula": "TiRh3In2", "space_group": "Cmmm", "share_of_atoms": 0.45, "formation_energy_eV_per_atom": -0.678, "structure_is_from": "Alexandria"}, {"formula": "Ti2Rh3In2", "space_group": "R-3m", "share_of_atoms": 0.35, "formation_energy_eV_per_atom": -0.731, "structure_is_from": "Alexandria"}, {"formula": "Ti3Rh5", "space_group": "Pbam", "share_of_atoms": 0.2, "formation_energy_eV_per_atom": -0.838, "structure_is_from": "the Materials Project"}], "energy_above_that_mixture_meV_per_atom": -45}, "notes_on_the_results": {"notes": ["Another structure of this formula, one from the Materials Project in space group Fm-3m, lies 31 meV per atom above the crystal.", "The relaxed crystal is itself among the listed phases, one from OQMD.", "No lower state came from starting with parallel or opposed spins."]}, "run_times": {"relaxation_and_ground_state": ["The learned potential PET-MAD, first guess at the structure, which DFT may not use (4 atoms): 9 s on 4 vCPUs (AMD EPYC).", "r²SCAN single point, 8 runs: from 6 s (4 atoms, 600 k-points, light settings) to 24 s (8 atoms, 300 k-points, spin-polarised, light settings) on 4 vCPUs (AMD EPYC), summing to 96 s.", "r²SCAN relaxation (4 atoms, 600 k-points, 4 steps): 12 s on 4 vCPUs (AMD EPYC).", "r²SCAN relaxation (4 atoms, 3,456 k-points, 5 steps): 8 s on 16 vCPUs (AMD EPYC).", "r²SCAN single point with band energies (4 atoms, 9×9×9 k-mesh, bands at 301 k-points): 12 s on 4 vCPUs (AMD EPYC).", "Together these used 11 vCPU-minutes."]}}